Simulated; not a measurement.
{"formula": "BaGa2SiO6", "space_group": "C2/c", "property": "lattice thermal conductivity", "of": {"temperature_K": 300}, "method": {"name": "the phonons' Boltzmann equation with three-phonon, four-phonon and isotope scattering, and wave-like tunnelling between branches, on forces from r²SCAN", "program": "The DFT code, and phono3py 4.13, with our own scripts for the force constants, the four-phonon rates and the isotopes' scattering", "known_error": "In our test of r²SCAN near 300 K on 44 crystals that are bonded in three dimensions, it lay typically 13% above single crystals' measured values and 50% above polycrystals', and one in ten was off by a factor of 2. Our first tests had four-phonon rates from the quartic constants alone. With this record's method, on r²SCAN's or r²SCAN+rVV10's forces from the DFT code, 68 crystals' conductivities near 300 K lay a median of 12% above their measured values, and missed them by a factor of 1.3 on average. Most of those have no molecular ion."}, "notes": ["The crystal is taken as perfectly ordered, and any mixing of its elements on one kind of site, as in a solid solution, would usually lower the conductivity, and greatly if their masses differ widely.", "The conductivity is a mean over directions, for the perfect lattice as it is at 0 K, whether or not that survives to this temperature.", "The force constants were fitted to the forces in 70 randomly displaced supercells, with Born charges found by perturbation theory with r²SCAN.", "The strongest bonds set the cubic forces' share, which says little of a loosely held atom.", "The carriers' medians are weighted by the heat that each mode carries, and that of the free path needn't be the product of the other two. These medians follow whichever modes still carry the heat, so more scattering can raise them.", "The carriers' speed along a direction is only its part that way, and the figures that name no direction are of the mean.", "Branches are counted from the lowest at each wavevector.", "The phonons' mesh has 350 wavevectors, and a listed mode's share of the heat is that of all its equivalent wavevectors together. The modes nearest Γ also stand for the longer waves that the mesh misses, so their shares, and those of the lowest frequencies, depend on the mesh. The four-phonon rates are sampled at random, so the lifetime and share of a mode that is scattered mostly that way can be far off.", "Tunnelling between branches is in the conductivity, and is left out of the shares of the heat and of the medians.", "An element's sites are numbered in the order in which the structure lists them.", "Wavevectors q are in the reciprocal axes of the conventional cell.", "The remaining notes are on the crystal's structure and ground state.", "The gap in r²SCAN is typically 20 to 30% too narrow, by our tests."], "caution": "Some of these results are doubtful; see the notes after them.", "values": {"conductivity_W_per_m_K": 1.7, "conductivity_by_axis_W_per_m_K": {"a": 1.8, "b": 0.98, "c": 2.8}, "principal_conductivities_W_per_m_K": [0.98, 1.5, 2.8], "isotopically_pure_conductivity_W_per_m_K": 1.7, "conductivity_in_100_nm_grains_W_per_m_K": 1.6, "conductivity_by_axis_within_one_100_nm_grain_W_per_m_K": {"a": 1.6, "b": 0.91, "c": 2.6}, "frequency_below_which_heat_is_carried_in_100_nm_grains_cm-1": {"50%": 102, "90%": 295}, "percent_of_heat_by_the_lowest_three_branches_in_100_nm_grains": 28, "lattice_thermal_diffusivity_mm2_per_s": 0.85, "isochoric_heat_capacity_MJ_per_m3_K": 2.05, "heat_carriers": {"median_free_path_nm": 3.3, "median_speed_km_per_s": 2.2, "median_lifetime_ps": 1.6, "percent_of_heat_capacity_that_carries_half_the_heat": 4.2}, "heat_carriers_along_the_best_direction": {"median_speed_km_per_s": 2.1, "median_lifetime_ps": 1.3, "percent_of_heat_capacity_that_carries_half_the_heat": 3.2}, "heat_carriers_along_the_worst_direction": {"median_speed_km_per_s": 1.2, "median_lifetime_ps": 2.3, "percent_of_heat_capacity_that_carries_half_the_heat": 1.1}, "frequency_below_which_heat_is_carried_cm-1": {"50%": 89, "90%": 276}, "percent_of_heat_by_frequency_cm-1": {"0 to 50": 29, "50 to 100": 24, "100 to 150": 18, "150 to 200": 10, "200 to 250": 6, "250 to 300": 3, "300 to 350": 1, "350 to 400": 2, "400 to 450": 1, "over 450": 4}, "percent_of_heat_by_branch": {"1": 12, "2": 13, "3": 7, "4": 12, "5": 2, "6": 2, "7 to 60": 52}, "modes_that_carry_the_most_heat": [{"branch": 2, "at": "q = (1/5, 0, −1/7)", "equivalent_wavevectors": 2, "frequency_cm-1": 22, "speed_km_per_s": 3.1, "lifetime_ps": 23, "percent_of_heat": 2.6}, {"branch": 4, "at": "q = (1/5, 0, −1/7)", "equivalent_wavevectors": 2, "frequency_cm-1": 52, "speed_km_per_s": 7.0, "lifetime_ps": 4.4, "percent_of_heat": 2.4}, {"branch": 1, "at": "q = (0, 0, 1/7)", "equivalent_wavevectors": 2, "frequency_cm-1": 25, "speed_km_per_s": 3.1, "lifetime_ps": 20, "percent_of_heat": 2.2}, {"branch": 4, "at": "q = (0, 0, 1/7)", "equivalent_wavevectors": 2, "frequency_cm-1": 55, "speed_km_per_s": 5.8, "lifetime_ps": 4.4, "percent_of_heat": 1.6}, {"branch": 2, "at": "q = (1/5, 0, 0)", "equivalent_wavevectors": 2, "frequency_cm-1": 18, "speed_km_per_s": 2.8, "lifetime_ps": 19, "percent_of_heat": 1.5}, {"branch": 4, "at": "q = (0, 1/5, 0)", "equivalent_wavevectors": 2, "frequency_cm-1": 32, "speed_km_per_s": 4.4, "lifetime_ps": 6.9, "percent_of_heat": 1.4}, {"branch": 1, "at": "q = (1/5, 1/5, 0)", "equivalent_wavevectors": 4, "frequency_cm-1": 21, "speed_km_per_s": 2.1, "lifetime_ps": 17, "percent_of_heat": 1.4}, {"branch": 4, "at": "q = (1/5, 1/5, 0)", "equivalent_wavevectors": 4, "frequency_cm-1": 49, "speed_km_per_s": 3.7, "lifetime_ps": 5.0, "percent_of_heat": 1.2}], "heat_capacity_weighted_anharmonic_linewidth_percent_of_frequency": 3.5, "cubic_forces_at_classical_thermal_displacements_percent_of_harmonic": 15, "four_phonon_percent_of_heat_carrying_phonons_scattering": 16, "tunnelling_percent_of_conductivity": 22}, "structure": {"cell": {"a": 11.17, "b": 9.507, "c": 6.529, "beta": 122.03}, "sites": [["Ba", "4e", 0, 0.1897, 0.25], ["Ga", "8f", 0.2061, 0.44, 0.1369], ["Si", "4e", 0, 0.8074, 0.25], ["O", "8f", 0.0979, 0.2829, 0.9912], ["O", "8f", 0.1001, 0.0936, 0.6992], ["O", "8f", 0.1808, 0.4384, 0.3984]], "relaxed_in": "r²SCAN", "starting_structure": "a calculated one from the Alexandria database"}, "ground_state": {"method": "r²SCAN", "program": "dft", "energy_above_hull_meV_per_atom": 75, "magnetic_order": "none"}, "notes_on_the_results": {"notes": ["The isotopes' scattering is by Tamura's formula, with each atom's density of modes from our own sum over 16,666 wavevectors, in place of phono3py's widths.", "The four-phonon rates are our own sum of the golden rule. Beside the quartic constants, their amplitude has the cubic ones in second order, which cancel much of the quartic term where stiff bonds swing.", "Resonances, which the three-phonon rates already count, are subtracted from the four-phonon ones, and a rate that then falls below zero is set to zero.", "The direction of the lowest principal value lies along b.", "The conductivity would be 21% higher without four-phonon scattering, and 1% lower in the relaxation-time approximation.", "Our own correction for the longest sound waves, which phono3py's mesh samples poorly, gives 8% of the conductivity.", "The grains' walls are taken to scatter every phonon. The conductivity in grains includes 0.39 W/(m K) of tunnelling, which was calculated again with the walls' scattering added to the modes' widths. The values by axis within one grain include tunnelling.", "Tunnelling isn't calculated again for the mean values without four-phonon scattering and with one isotope of each element, but is held at 0.39 W/(m K).", "By the fitted force constants, the lowest optical mode at Γ is 17 cm⁻¹, with 66% of its kinetic energy on Ba and 25% on O (12% on O2 and 10% on O3); and the lowest mode of the waves that double the cell, at the zone-boundary point q = (1, 0, 0), is 14 cm⁻¹, with 46% of its kinetic energy on Ba, 39% on O (18% on O1 and 12% on O3) and 11% on Ga. Under 40 cm⁻¹ the fit can be off by tens of cm⁻¹, and can hide a weak instability. A mode can be low because its atoms are heavy, so these shares needn't show which atom is held most loosely.", "In its harmonic spectrum, by frozen waves, a mode at Γ or on the zone's boundary is too soft, beside the calculation's noise, to be sure of its frequency or that it's real."]}, "run_times": {"this_property": ["Drawing of randomly displaced supercells: 2 s on 4 vCPUs (AMD EPYC).", "r²SCAN single point, 58 runs: from 7 s (80 atoms, 4 k-points) to 86 s (80 atoms, 2×2×2 k-mesh) on 16 vCPUs, summing to 18 min.", "r²SCAN single point, 16 runs: from 15 s to 55 s (both of those: 60 atoms, 4 k-points) on 4 vCPUs (Intel Xeon), summing to 8.9 min.", "r²SCAN DFPT permittivity and Born charges with their ground state (20 atoms, 32 k-points, further k-points of its own for the field's response): 11 s on 16 vCPUs (AMD EPYC).", "phono3py and our own script, phonon Boltzmann transport with three-phonon scattering and randomly sampled four-phonon processes, after a fit of force constants to given forces (20 atoms, 350 three-phonon q-points): 16 min on 16 vCPUs (AMD EPYC).", "Together these used 9.5 vCPU-hours."]}}